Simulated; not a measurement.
{"formula": "In2O3", "space_group": "Pbcn", "property": "point defect", "of": {"defect": "interstitial O"}, "method": {"name": "HSE06 supercell at one k-point, with the atoms held where r²SCAN left them after a search in PBEsol, and corrected for its size", "program": "VASP 6.6.1, with our DFT code for the band gap and the permittivities, and pydefect 0.10.1 for the correction", "known_error": "This sort of defect wasn't checked systematically, but donors' levels deeper than 0.1 eV were 0.3 eV from measured ones on average, and anion vacancies' 0.5 eV."}, "notes": ["Charges from +2 to −2 were calculated, in a supercell of 80 atoms whose images lie 11.0 Å apart. There, at one mean-value k-point, away from Γ, VASP relaxed 21 defect structures with PBEsol, and then, with r²SCAN, the best at each charge that the defect held. A relaxation stops, often at its first step in the second functional, once it is predicted to gain under 4 meV more in the first or 8 meV in the second, and that gain is counted. One that runs out of steps may have up to 50 meV left. The size correction (after Kumagai and Oba) uses a static permittivity of 12.1 to 15.0 by axis.", "Only its likeliest places were calculated, so a lower one may have been missed. Only the nearest neighbours are listed, so longer bonds may be left out.", "The remaining notes are on the crystal's structure and ground state.", "The gap of an oxide of Zn, Cd, In or tetravalent Sn in r²SCAN is often half the real one."], "caution": "Some of these results are doubtful; see the notes after them.", "structure": {"cell": {"a": 7.974, "b": 5.516, "c": 5.611}, "sites": [["In", "8d", 0.1146, 0.2475, 0.0288], ["O", "4c", 0, 0.9573, 0.25], ["O", "8d", 0.1508, 0.3903, 0.3955]], "relaxed_in": "r²SCAN", "starting_structure": "a calculated one from the Materials Project"}, "values": {"host_band_gap_eV": 2.48, "stable_charges": [2, 0], "transition_levels": [{"charges": "+2/0", "above_valence_band_eV": 0.83, "below_conduction_band_eV": 1.64}]}, "ground_state": {"method": "r²SCAN", "program": "our DFT code", "energy_above_hull_meV_per_atom": 39, "magnetic_order": "none"}, "notes_on_the_results": {"notes": ["VASP then ran HSE06 on four of the defect's structures and on the perfect cell, with the atoms held. Those are the states that were stable in r²SCAN or might become so, and the hybrid hasn't tested any other charge. The valence-band top is the perfect cell's highest level, moved by r²SCAN's step from its k-point to the true top, and the gap of 2.5 eV is HSE06's by our DFT code.", "As the Fermi level rises through the gap, the defect's charge goes from +2 to 0. (+2/0) lies 0.83 eV above the valence-band top and 1.64 eV below the conduction-band bottom. It takes more than one electron at once (negative U), and there the charge +1 lies 0.19 eV higher. No negative state was found to be stable in the gap.", "Counting from the valence-band top, the study from r²SCAN's energies, in the same gap, has (+2/+1) at 0.64 eV; (+1/0) at 0.92 eV.", "At a charge of 0, it has 1 O at 1.51 Å. At a charge of +2, it has 2 O at 1.46 to 1.49 Å.", "At a charge of +1, HSE06 leaves a force of 2.6 eV/Å, net of any in the perfect cell, on an atom of a localised state that misses being stable by 0.19 eV, so that state might gain up to some tenths of an eV by relaxing.", "HSE06 often makes so wide a gap too narrow, by a few tenths of an eV or, in the widest, by over 2 eV, so levels may lie further from one edge or both than is given, and one just inside the true gap may be missed.", "The remaining notes are on the crystal's structure and ground state.", "The crystal lies 39 meV per atom above another structure of this formula, a measured one (COD 2310009) in space group Ia-3."]}, "run_times": {"this_property": ["Our DFT code, r²SCAN single point (20 atoms, 36 k-points): 10 s on 4 vCPUs (AMD EPYC).", "Our DFT code, HSE06 single point with band energies (20 atoms, 32 k-points, bands at 2 k-points): 2.6 min on 16 vCPUs (Intel Xeon).", "Our DFT code, r²SCAN single point with band energies (20 atoms, 90 k-points, bands at 4 k-points): 10 s on 4 vCPUs (AMD EPYC).", "Our DFT code, r²SCAN DFPT Γ-point phonons, permittivity and Born charges with their ground state (20 atoms, 72 k-points, further k-points of its own for the field's response): 2.3 min on 16 vCPUs (AMD EPYC).", "pydefect, finite-size charge corrections, 24 runs: 2 to 3 s each on 4 vCPUs, summing to 49 s.", "Its runs, timed or not, include those on the perfect crystal, and the semilocal search for the defect's structures."]}}